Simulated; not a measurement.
{"formula": "HfMnNi6", "space_group": "P4/mmm", "property": "optical response and colour of a metal", "method": {"name": "r²SCAN", "program": "dft", "known_error": "In our tests on 21 metals, its reflectance near 633 nm missed the measured one by 4 percentage points in the median, but by 19 to 28 in copper, TiN and AuAl₂, and in an earlier test by 38 in VN."}, "notes": ["The spectrum is that of independent particles, without local fields or spin–orbit coupling. The free electrons' damping isn't calculated, but taken as 0.1 eV. The transitions between bands are smeared by 0.1 eV, and their lifetimes, which would smooth peaks and dips, are left out.", "A reflectance is a flat surface's at normal incidence, and the colour is that of its mirror reflection in daylight. They and ε are means over polarisations. The film is free-standing and has that mean ε, and the sunlight is AM1.5G. The sphere is far smaller than the wavelength, and a value for a range is a mean over photon energy. The dip is the lowest clear local minimum from 390 to 750 nm, and its place is only rough.", "These are the figures of the magnetic order that is given, and can change much with that order. The plasma energy and colour can be far off if the moments are false.", "The lowest plasmon is taken as the first energy at which ε₁ rises through zero with an ε₂ under 2, or under 5 if that zero is sharp. The strongest peak of energy loss can lie far higher. Over 8 eV ε₁ often grazes zero, so the plasmon can be many eV wide, and another zero could have counted. Its energy hasn't been tested against measurement.", "The remaining notes are on the crystal's structure and ground state.", "r²SCAN can give a metal moments that are too large, or that the real one lacks, and can choose the wrong order."], "structure": {"cell": {"a": 3.638, "c": 7.227}, "sites": [["Hf", "1a", 0, 0, 0], ["Mn", "1b", 0, 0, 0.5], ["Ni", "1c", 0.5, 0.5, 0], ["Ni", "1d", 0.5, 0.5, 0.5], ["Ni", "4i", 0, 0.5, 0.2604]], "relaxed_in": "r²SCAN", "starting_structure": "a guess, made by putting other elements into a known structure and scaling its cell"}, "values": {"unscreened_plasma_energy_of_free_electrons_eV": 3.63, "least_unscreened_plasma_energy_over_polarisations_eV": 2.55, "polarisation_of_plasmon_and_onset": "across c", "lowest_plasmon_eV": 15.11, "interband_onset_eV": null, "reflectance_percent": {"450 nm": 58, "550 nm": 61, "633 nm": 59, "650 nm": 58}, "permittivity_at_633_nm": {"ε1": 5.4, "ε2": 32}, "dip_in_reflectance": {"wavelength_nm": 700, "reflectance_percent": 57}, "interband_ε2": {"0.5 eV": 34, "0.75 eV": 33, "1 eV": 45, "1.25 eV": 39, "1.5 eV": 32, "2 eV": 32, "3 eV": 21, "5 eV": 8.9}, "colour_CIELAB": {"L*": 82, "a*": -2, "b*": 2, "C*": 3}, "sunlight_absorbed_by_an_opaque_piece_percent": 40, "daylight_through_a_10_nm_film_percent": 14, "width_of_hyperbolic_range_eV": 0.0, "absorption_of_a_small_sphere_in_water_um2_per_um3": {"400 to 700 nm": 10, "700 to 1350 nm": 3.7}, "mean_interband_ε2_from_800_to_2500_nm": 37}, "ground_state": {"method": "r²SCAN", "program": "dft", "energy_above_hull_meV_per_atom": 42, "magnetic_order": "ferromagnetic"}, "notes_on_the_results": {"notes": ["The free electrons' plasma energy is 3.63 eV (4.1 across c and 2.6 along c). The plasmon is given for light polarised across c, where the crystal conducts best. That polarisation's ε₁ first rises through zero at 0.63 eV, but with an ε₂ of 29 that is too damped to count as a plasmon. The lowest zero that is sharp, or has little loss, is the plasmon at 15.11 eV.", "Up to 8 eV, the mean ε₂ of the transitions between bands has a local peak of 46 at 1.1 eV. For light polarised across c, the ε₂ of the transitions between bands is already over 1 at 0.3 eV, the lowest energy that is looked at, so no onset is given. A clear window, in which it stays under 1 just above the plasmon, is looked for only where the plasmon lies under 5 eV.", "At 633 nm, depending on the polarisation, it reflects 60% across c and 57% along c, a contrast of 3 points.", "The absorption of a small sphere of it in water has no strong, clear peak between 0.5 and 5 eV, but rises to 60 μm² per μm³ by 5 eV. The sphere's plasmon needs ε₁ near −3.5 and a small ε₂.", "From 0.31 eV to 0.62 eV, ε₁ is negative for one polarisation and positive for another, and that is the widest of several such stretches. But to count as hyperbolic it has to be larger in size than ε₂ in both, and no such range is 0.05 eV wide. Within that stretch it comes nearest at 0.57 eV, where ε is −10 + 31i across c and 13 + 48i along c."]}, "run_times": {"this_property": ["r²SCAN single point with independent-particle optics (8 atoms, 968 k-points, 484-point k-mesh for the optics, 150 bands, k·p interpolation between the k-points, spin-polarised): 5.6 min on 4 vCPUs (Intel Xeon)."]}}